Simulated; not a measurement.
{"formula": "In2SiO5", "space_group": "Pnnm", "property": "effective masses", "method": {"name": "r²SCAN without spin–orbit coupling or phonons, as the bare bands' conductivity masses, averaged over each edge's carriers at 300 K", "program": "The DFT code and BoltzTraP2 26.3.1", "known_error": "We have no test on bands as narrow as its holes', whose masses depend strongly on the functional, and whose real carriers often hop as small polarons, while in our tests the electrons' masses of 12 semiconductors were 8% off HSE06's."}, "notes": ["A carrier's mass is the harmonic mean over directions.", "The distance to the next band is the least at one k-point, among the states within 0.1 eV of the edge.", "Coordinates of k are in the reciprocal axes of the conventional cell.", "The remaining notes are on the crystal's structure and ground state.", "The gap in r²SCAN is typically 20 to 30% too narrow, by our tests."], "caution": "Some of these results are doubtful; see the notes after them.", "structure": {"cell": {"a": 8.48, "b": 8.612, "c": 6.267}, "sites": [["In", "4e", 0, 0, 0.2425], ["In", "4g", 0.1418, 0.3613, 0], ["Si", "4g", 0.2435, 0.7426, 0], ["O", "4g", 0.0963, 0.1316, 0], ["O", "4g", 0.1103, 0.6046, 0], ["O", "4g", 0.4111, 0.643, 0], ["O", "8h", 0.2243, 0.8506, 0.2143]], "relaxed_in": "r²SCAN", "starting_structure": "a calculated one from the Alexandria database"}, "values": {"electron_mass_mₑ": 0.36, "electron_masses_by_direction_mₑ": {"along c": 0.34, "along b": 0.35, "along a": 0.4}, "electron_density_of_states_mass_mₑ": 0.35, "effective_density_of_conduction_states_at_300_K_per_cm3": 5.3e+18, "conduction_bottom_at": "Γ", "distance_to_the_next_conduction_band_eV": 2.14, "hole_mass_mₑ": 4.4, "hole_masses_by_direction_mₑ": {"along b": 4.0, "along c": 4.1, "along a": 5.3}, "hole_density_of_states_mass_mₑ": 10, "effective_density_of_valence_states_at_300_K_per_cm3": 7.9e+20, "valence_top_at": "zone-boundary point k = (0.5, 0, 0.5)", "distance_to_the_next_valence_band_eV": 0.0}, "ground_state": {"method": "r²SCAN", "program": "dft", "energy_above_hull_meV_per_atom": 71, "magnetic_order": "none"}, "notes_on_the_results": {"notes": ["Two bands meet at the valence top.", "HSE06 puts the valence top at zone-boundary point k = (0, 0.5, 0.5), so the holes' masses may differ from these."]}, "run_times": {"this_property": ["r²SCAN single point with band energies, 6 runs (32 atoms, 24 k-points): from 10 s (bands at 30 k-points) to 45 s (bands at 320 k-points) on 16 vCPUs (AMD EPYC), summing to 3.0 min.", "r²SCAN single point with band energies (32 atoms, 24 k-points, bands at 1 k-point): 19 s on 4 vCPUs (AMD EPYC).", "BoltzTraP2, band interpolation and Boltzmann transport (32 atoms, 9 bands, 512 irreducible k-points): 9 s on 4 vCPUs (AMD EPYC).", "Together these used 51 vCPU-minutes."]}}